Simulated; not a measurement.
{"formula": "Al2Ge2O7", "space_group": "P2_1/c", "property": "infrared spectrum", "method": {"name": "r²SCAN, from the harmonic vibrations at Γ and the Born charges", "program": "dft", "known_error": "In our tests of r²SCAN on 200 measured infrared and Raman lines of 41 crystals, half of the frequencies were within 1.6% and nine in ten within 7%, soft ones worst, but no intensity was compared with a measurement."}, "notes": ["By symmetry, the optical modes are 15Ag + 15Bg, seen in Raman spectra alone; and 17Au + 16Bu, seen in infrared spectra alone.", "Only a few kinds of bond are examined in naming a mode's motion, so it may also stretch others.", "The lines are at their harmonic, transverse frequencies. Stability away from Γ wasn't calculated. Intensities are areas, averaged over directions and for a mole of the formula as it's written. A relative one has the largest as 100, and is null where symmetry forbids the line. Brackets give the direction of the field that is absorbed. Only the main shares of the kinetic energy are given.", "The remaining notes are on the crystal's structure and ground state.", "The gap in r²SCAN is typically 20 to 30% too narrow, by our tests."], "caution": "Some of these results are doubtful; see the notes after them.", "values": {"infrared_active_lines": 33, "strongest_line_cm-1": 545, "its_intensity_km_per_mol": 1482, "total_intensity_km_per_mol": 7695, "highest_polar_longitudinal_frequency_cm-1": 1105, "lines": [{"frequency_cm-1": 62, "symmetry": "Bu (⊥ b)", "relative_intensity": 1, "raman_active": false, "kinetic_energy": "O 95%"}, {"frequency_cm-1": 81, "symmetry": "Au (∥ b)", "relative_intensity": 2, "raman_active": false, "kinetic_energy": "O 88%"}, {"frequency_cm-1": 104, "symmetry": "Au (∥ b)", "relative_intensity": 0, "raman_active": false, "kinetic_energy": "O 52%, Ge 47%"}, {"frequency_cm-1": 104, "symmetry": "Ag", "relative_intensity": null, "raman_active": true, "kinetic_energy": "Ge 51%, O 27%, Al 22%"}, {"frequency_cm-1": 134, "symmetry": "Bu (⊥ b)", "relative_intensity": 5, "raman_active": false, "kinetic_energy": "O 76%"}, {"frequency_cm-1": 140, "symmetry": "Ag", "relative_intensity": null, "raman_active": true, "kinetic_energy": "O 43%, Al 30%, Ge 27%"}, {"frequency_cm-1": 144, "symmetry": "Bg", "relative_intensity": null, "raman_active": true, "kinetic_energy": "O 66%, Ge 33%"}, {"frequency_cm-1": 149, "symmetry": "Au (∥ b)", "relative_intensity": 2, "raman_active": false, "kinetic_energy": "O 72%, Ge 21%"}, {"frequency_cm-1": 159, "symmetry": "Ag", "relative_intensity": null, "raman_active": true, "kinetic_energy": "O 69%, Al 21%"}, {"frequency_cm-1": 175, "symmetry": "Bu (⊥ b)", "relative_intensity": 4, "raman_active": false, "kinetic_energy": "Ge 53%, O 44%"}, {"frequency_cm-1": 183, "symmetry": "Au (∥ b)", "relative_intensity": 0, "raman_active": false, "kinetic_energy": "O 92%"}, {"frequency_cm-1": 219, "symmetry": "Bu (⊥ b)", "relative_intensity": 22, "raman_active": false, "kinetic_energy": "O 77%, Ge 21%"}, {"frequency_cm-1": 219, "symmetry": "Ag", "relative_intensity": null, "raman_active": true, "kinetic_energy": "Ge 41%, O 40%, Al 19%"}, {"frequency_cm-1": 227, "symmetry": "Bg", "relative_intensity": null, "raman_active": true, "kinetic_energy": "Ge 57%, O 29%"}, {"frequency_cm-1": 233, "symmetry": "Au (∥ b)", "relative_intensity": 0, "raman_active": false, "kinetic_energy": "Ge 81%"}, {"frequency_cm-1": 249, "symmetry": "Bu (⊥ b)", "relative_intensity": 14, "raman_active": false, "kinetic_energy": "O 52%, Ge 25%, Al 23%"}, {"frequency_cm-1": 255, "symmetry": "Bg", "relative_intensity": null, "raman_active": true, "kinetic_energy": "Ge 42%, O 35%, Al 24%"}, {"frequency_cm-1": 267, "symmetry": "Bg", "relative_intensity": null, "raman_active": true, "kinetic_energy": "O 45%, Al 36%, Ge 19%"}, {"frequency_cm-1": 303, "symmetry": "Au (∥ b)", "relative_intensity": 18, "raman_active": false, "kinetic_energy": "O 67%, Ge 25%"}, {"frequency_cm-1": 307, "symmetry": "Bu (⊥ b)", "relative_intensity": 5, "raman_active": false, "kinetic_energy": "O 70%, Al 20%"}, {"frequency_cm-1": 321, "symmetry": "Ag", "relative_intensity": null, "raman_active": true, "kinetic_energy": "O 62%, Ge 21%, Al 17%"}, {"frequency_cm-1": 325, "symmetry": "Bg", "relative_intensity": null, "raman_active": true, "kinetic_energy": "Ge 42%, Al 31%, O 26%"}, {"frequency_cm-1": 327, "symmetry": "Au (∥ b)", "relative_intensity": 1, "raman_active": false, "kinetic_energy": "Al 67%, O 32%"}, {"frequency_cm-1": 332, "symmetry": "Ag", "relative_intensity": null, "raman_active": true, "kinetic_energy": "O 60%, Ge 25%, Al 15%"}, {"frequency_cm-1": 339, "symmetry": "Bu (⊥ b)", "relative_intensity": 7, "raman_active": false, "kinetic_energy": "O 57%, Al 39%"}, {"frequency_cm-1": 357, "symmetry": "Au (∥ b)", "relative_intensity": 1, "raman_active": false, "kinetic_energy": "O 67%, Al 21%"}, {"frequency_cm-1": 361, "symmetry": "Bg", "relative_intensity": null, "raman_active": true, "kinetic_energy": "O 40%, Al 38%, Ge 22%"}, {"frequency_cm-1": 366, "symmetry": "Ag", "relative_intensity": null, "raman_active": true, "kinetic_energy": "O 70%, Ge 23%"}, {"frequency_cm-1": 375, "symmetry": "Bg", "relative_intensity": null, "raman_active": true, "kinetic_energy": "O 87%"}, {"frequency_cm-1": 401, "symmetry": "Bu (⊥ b)", "relative_intensity": 0, "raman_active": false, "kinetic_energy": "O 81%, Ge 17%"}, {"frequency_cm-1": 405, "symmetry": "Au (∥ b)", "relative_intensity": 1, "raman_active": false, "kinetic_energy": "O 87%"}, {"frequency_cm-1": 409, "symmetry": "Bg", "relative_intensity": null, "raman_active": true, "kinetic_energy": "O 67%, Ge 27%"}, {"frequency_cm-1": 414, "symmetry": "Ag", "relative_intensity": null, "raman_active": true, "kinetic_energy": "O 66%, Ge 22%", "motion": "stretches Al–O"}, {"frequency_cm-1": 452, "symmetry": "Bu (⊥ b)", "relative_intensity": 11, "raman_active": false, "kinetic_energy": "O 78%, Al 17%", "motion": "stretches Al–O"}, {"frequency_cm-1": 471, "symmetry": "Ag", "relative_intensity": null, "raman_active": true, "kinetic_energy": "O 75%, Ge 22%"}, {"frequency_cm-1": 495, "symmetry": "Au (∥ b)", "relative_intensity": 0, "raman_active": false, "kinetic_energy": "Al 65%, O 30%", "motion": "stretches Al–O"}, {"frequency_cm-1": 496, "symmetry": "Bg", "relative_intensity": null, "raman_active": true, "kinetic_energy": "Al 65%, O 28%", "motion": "stretches Al–O"}, {"frequency_cm-1": 496, "symmetry": "Ag", "relative_intensity": null, "raman_active": true, "kinetic_energy": "Al 58%, O 28%", "motion": "stretches Al–O"}, {"frequency_cm-1": 497, "symmetry": "Bu (⊥ b)", "relative_intensity": 31, "raman_active": false, "kinetic_energy": "Al 49%, O 41%", "motion": "stretches Al–O"}, {"frequency_cm-1": 545, "symmetry": "Bu (⊥ b)", "relative_intensity": 100, "raman_active": false, "kinetic_energy": "O 55%, Al 38%", "motion": "stretches Al–O"}, {"frequency_cm-1": 551, "symmetry": "Ag", "relative_intensity": null, "raman_active": true, "kinetic_energy": "O 52%, Al 39%", "motion": "stretches Al–O"}, {"frequency_cm-1": 559, "symmetry": "Au (∥ b)", "relative_intensity": 2, "raman_active": false, "kinetic_energy": "O 60%, Al 29%"}, {"frequency_cm-1": 561, "symmetry": "Bg", "relative_intensity": null, "raman_active": true, "kinetic_energy": "O 76%, Al 18%"}, {"frequency_cm-1": 596, "symmetry": "Bu (⊥ b)", "relative_intensity": 4, "raman_active": false, "kinetic_energy": "O 47%, Al 43%"}, {"frequency_cm-1": 610, "symmetry": "Au (∥ b)", "relative_intensity": 0, "raman_active": false, "kinetic_energy": "O 72%, Al 22%", "motion": "stretches Al–O"}, {"frequency_cm-1": 616, "symmetry": "Bg", "relative_intensity": null, "raman_active": true, "kinetic_energy": "O 68%, Al 27%", "motion": "stretches Al–O"}, {"frequency_cm-1": 619, "symmetry": "Ag", "relative_intensity": null, "raman_active": true, "kinetic_energy": "Al 47%, O 40%", "motion": "stretches Al–O"}, {"frequency_cm-1": 626, "symmetry": "Au (∥ b)", "relative_intensity": 51, "raman_active": false, "kinetic_energy": "O 65%, Al 34%", "motion": "stretches Al–O"}, {"frequency_cm-1": 661, "symmetry": "Bg", "relative_intensity": null, "raman_active": true, "kinetic_energy": "O 79%, Al 19%", "motion": "stretches Al–O"}, {"frequency_cm-1": 689, "symmetry": "Bu (⊥ b)", "relative_intensity": 89, "raman_active": false, "kinetic_energy": "O 86%", "motion": "stretches Ge–O"}, {"frequency_cm-1": 692, "symmetry": "Ag", "relative_intensity": null, "raman_active": true, "kinetic_energy": "O 84%", "motion": "stretches Ge–O and Al–O"}, {"frequency_cm-1": 733, "symmetry": "Au (∥ b)", "relative_intensity": 39, "raman_active": false, "kinetic_energy": "O 93%", "motion": "stretches Ge–O"}, {"frequency_cm-1": 816, "symmetry": "Bg", "relative_intensity": null, "raman_active": true, "kinetic_energy": "O 79%", "motion": "stretches Ge–O"}, {"frequency_cm-1": 834, "symmetry": "Au (∥ b)", "relative_intensity": 0, "raman_active": false, "kinetic_energy": "O 94%", "motion": "stretches Ge–O"}, {"frequency_cm-1": 844, "symmetry": "Bg", "relative_intensity": null, "raman_active": true, "kinetic_energy": "O 89%", "motion": "stretches Ge–O"}, {"frequency_cm-1": 859, "symmetry": "Bu (⊥ b)", "relative_intensity": 3, "raman_active": false, "kinetic_energy": "O 94%", "motion": "stretches Ge–O and Al–O"}, {"frequency_cm-1": 859, "symmetry": "Ag", "relative_intensity": null, "raman_active": true, "kinetic_energy": "O 93%", "motion": "stretches Ge–O"}, {"frequency_cm-1": 904, "symmetry": "Au (∥ b)", "relative_intensity": 36, "raman_active": false, "kinetic_energy": "O 87%", "motion": "stretches Ge–O and Al–O"}, {"frequency_cm-1": 913, "symmetry": "Ag", "relative_intensity": null, "raman_active": true, "kinetic_energy": "O 90%", "motion": "stretches Ge–O and Al–O"}, {"frequency_cm-1": 921, "symmetry": "Bg", "relative_intensity": null, "raman_active": true, "kinetic_energy": "O 86%", "motion": "stretches Ge–O and Al–O"}, {"frequency_cm-1": 944, "symmetry": "Bu (⊥ b)", "relative_intensity": 35, "raman_active": false, "kinetic_energy": "O 84%", "motion": "stretches Ge–O"}, {"frequency_cm-1": 1046, "symmetry": "Au (∥ b)", "relative_intensity": 20, "raman_active": false, "kinetic_energy": "O 94%", "motion": "stretches Ge–O"}, {"frequency_cm-1": 1079, "symmetry": "Bu (⊥ b)", "relative_intensity": 15, "raman_active": false, "kinetic_energy": "O 90%", "motion": "stretches Ge–O"}]}, "structure": {"cell": {"a": 4.972, "b": 9.604, "c": 5.405, "beta": 104.47}, "sites": [["Al", "4e", 0.335, 0.1912, 0.6622], ["Ge", "4e", 0.1613, 0.6017, 0.3199], ["O", "2a", 0, 0, 0], ["O", "4e", 0.1016, 0.2194, 0.3303], ["O", "4e", 0.3067, 0.0092, 0.6436], ["O", "4e", 0.4306, 0.7113, 0.4969]], "relaxed_in": "r²SCAN", "starting_structure": "a calculated one from the Alexandria database"}, "ground_state": {"method": "r²SCAN", "program": "dft", "energy_above_hull_meV_per_atom": 73, "magnetic_order": "none"}, "notes_on_the_results": {"notes": ["The second strongest line, at 689 cm⁻¹, is 89% as strong as the strongest, so a small error could make them change places.", "The Born charges, as means over directions and each element's atoms, are 2.98 for Al, 3.45 for Ge and −1.84 for O. A line's dipole needn't follow from the mean Born charges, since their principal values run from −3.35 to −1.05 for O.", "The remaining notes are on the crystal's structure and ground state.", "Another structure of this formula, a measured one (COD 1001676) in space group C2/c, lies 45 meV per atom below the crystal."]}, "run_times": {"this_property": ["r²SCAN DFPT Γ-point phonons, permittivity and Born charges with their ground state (22 atoms, 40 k-points, further k-points of its own for the field's response): 59 s on 16 vCPUs (AMD EPYC)."]}}